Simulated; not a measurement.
{"formula": "CaYO2(O2)", "space_group": "Cm", "property": "band gap", "method": {"name": "HSE06, without phonons or spin–orbit coupling", "program": "dft", "known_error": "We have no test on such magnets, and in our tests on 44 magnetic insulators of 3d metals HSE06 missed the measured gap by 0.7 eV on average."}, "notes": ["Whether the gap is direct is judged in the zone of the magnetic cell, which is twice as large as the crystal's primitive cell and folds its bands.", "The remaining notes are on the crystal's structure and ground state.", "r²SCAN can choose the wrong magnetic order, or give one to a crystal that really has none."], "values": {"band_gap_eV": 2.13, "gap_type": "indirect", "least_direct_gap_eV": 2.3, "sizes_of_the_largest_moments_within_atomic_spheres_μB": {"O": 0.33}}, "structure": {"cell": {"a": 6.779, "b": 3.711, "c": 6.678, "beta": 96.44}, "sites": [["Ca", "2a", 0, 0, 0], ["Y", "2a", 0.3694, 0, 0.4048], ["O", "2a", 0.0413, 0, 0.3717], ["O", "2a", 0.3343, 0, 0.0804], ["O", "2a", 0.598, 0, 0.7319], ["O", "2a", 0.7768, 0, 0.6678]], "relaxed_in": "r²SCAN", "starting_structure": "a calculated one from the Alexandria database"}, "ground_state": {"method": "r²SCAN", "program": "dft", "energy_above_hull_meV_per_atom": 104, "band_gap_eV": 0.55, "magnetic_order": "antiferromagnetic"}, "run_times": {"this_property": ["HSE06 single point with band energies (12 atoms, 48 k-points, bands at 5 k-points, spin-polarised): 43 s on 16 vCPUs (AMD EPYC)."]}}